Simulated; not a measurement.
{"formula": "MnScF7", "space_group": "P2_1", "property": "effective masses", "method": {"name": "r²SCAN+U without spin–orbit coupling or phonons, as the bare bands' conductivity masses, averaged over each edge's carriers at 300 K", "program": "The DFT code and BoltzTraP2 26.3.1"}, "notes": ["A carrier's mass is the harmonic mean over directions.", "The distance to the next band is the least at one k-point, among the states within 0.1 eV of the edge.", "The moments are held in their order, which a real crystal may have lost at 300 K. Another order, even of nearly the same energy, can halve or double a heavy mass.", "Values are capped at 50 mₑ. A heavier mass is only rough, and the interpolation's noise can make it far too light.", "These masses can depend strongly on the U, and with the same U two codes differed by a quarter in one of our tests. Real carriers in such a crystal may hop as small polarons, which are left out.", "The remaining notes are on the crystal's structure and ground state.", "In our tests on five chlorides and bromides, the gap in r²SCAN with a U was up to 1.5 eV too narrow. We have tested no fluoride, whose gap may be several eV too narrow.", "r²SCAN+U can choose the wrong magnetic order, or give one to a crystal that really has none."], "caution": "Some of these results are doubtful; see the notes after them.", "structure": {"cell": {"a": 5.523, "b": 5.192, "c": 7.9, "beta": 107.87}, "sites": [["Mn", "2a", 0.1562, 0, 0.2721], ["Sc", "2a", 0.3765, 0.0069, 0.7981], ["F", "2a", 0.0812, 0.9878, 0.0411], ["F", "2a", 0.036, 0.214, 0.731], ["F", "2a", 0.1217, 0.6986, 0.7435], ["F", "2a", 0.2297, 0.001, 0.5146], ["F", "2a", 0.3514, 0.2863, 0.2848], ["F", "2a", 0.432, 0.7968, 0.2992], ["F", "2a", 0.4687, 0.2759, 0.9921]], "relaxed_in": "r²SCAN+U (U = 1.7 eV on Mn)", "starting_structure": "a guess, made by putting other elements into another crystal's structure, and relaxing or resizing it with learned potentials"}, "values": {"electron_mass_mₑ": "over 50", "electron_masses_by_direction_mₑ": {"along b": "over 50", "at 20° from [10−1]": "over 50", "along [101]": "over 50"}, "electron_density_of_states_mass_mₑ": 38, "effective_density_of_conduction_states_at_300_K_per_cm3": 5.9e+21, "distance_to_the_next_conduction_band_of_its_spin_eV": 0.0, "hole_mass_mₑ": 11, "hole_masses_by_direction_mₑ": {"along b": 4.0, "at 18° from c": "over 50", "at 18° from the normal to the bc plane": "over 50"}, "hole_density_of_states_mass_mₑ": 9.4, "effective_density_of_valence_states_at_300_K_per_cm3": 7.2e+20, "distance_to_the_next_valence_band_of_its_spin_eV": 0.18}, "ground_state": {"method": "r²SCAN+U", "program": "dft", "energy_above_hull_meV_per_atom": 0, "magnetic_order": "antiferromagnetic"}, "notes_on_the_results": {"notes": ["Electrons: 250 mₑ along b, 440 at 20° from [10−1] and 1300 along [101], with a harmonic mean of 430. Their density-of-states mass, with all bands and valleys, is 38.0 mₑ. At the edge's own wavevector, the next band of its spin lies 0.02 eV higher. Among the states within 0.1 eV of the edge, that vertical distance falls to zero.", "Holes: 3.98 mₑ along b, 110 at 18° from c and 400 at 18° from the normal to the bc plane, with a harmonic mean of 11.4. Their density-of-states mass, with all bands and valleys, is 9.41 mₑ. At the edge's own wavevector, the next band of its spin lies 0.31 eV lower. Among the states within 0.1 eV of the edge, that vertical distance falls to about 0.18 eV.", "The magnetic cell is twice as large as the crystal's primitive cell. That folds the bands, so the next band can be the same one, brought from another wavevector."], "on_the_method": {"known_error": "We have no test on magnets or on bands as narrow as its electrons' and holes', whose masses depend strongly on the functional and the U, and whose real carriers often hop as small polarons."}}, "run_times": {"this_property": ["r²SCAN+U single point with band energies, 7 runs (36 atoms, 100 k-points, spin-polarised): from 73 s (bands at 39 k-points) to 3.1 min (bands at 204 k-points) on 16 vCPUs (AMD EPYC), summing to 18 min.", "BoltzTraP2, band interpolation and Boltzmann transport (36 atoms, 20 bands, 203 irreducible k-points): 6 s on 4 vCPUs (AMD EPYC).", "Together these used 4.7 vCPU-hours."]}}